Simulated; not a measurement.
{"formula": "PtAuZn2", "space_group": "Pmm2", "property": "optical response and colour of a metal", "method": {"name": "r²SCAN", "program": "dft", "known_error": "In our tests on 21 metals, its reflectance near 633 nm missed the measured one by 4 percentage points in the median, but by 19 to 28 in copper, TiN and AuAl₂, and in an earlier test by 38 in VN."}, "notes": ["The spectrum is that of independent particles, without local fields or spin–orbit coupling. The free electrons' damping isn't calculated, but taken as 0.1 eV. The transitions between bands are smeared by 0.1 eV, and their lifetimes, which would smooth peaks and dips, are left out.", "A reflectance is a flat surface's at normal incidence, and the colour is that of its mirror reflection in daylight. They and ε are means over polarisations. The film is free-standing and has that mean ε, and the sunlight is AM1.5G. The sphere is far smaller than the wavelength, and a value for a range is a mean over photon energy.", "r²SCAN puts the filled d bands of Au too high, so any transitions from them begin too low, in a true metal by some tenths of an eV.", "The lowest plasmon is taken as the first energy at which ε₁ rises through zero with an ε₂ under 2, or under 5 if that zero is sharp."], "caution": "The crystal's structure or ground state is in some doubt; see the notes after the results.", "values": {"unscreened_plasma_energy_of_free_electrons_eV": 7.9, "least_unscreened_plasma_energy_over_polarisations_eV": 5.89, "polarisation_of_plasmon_and_onset": "along b", "lowest_plasmon_eV": null, "interband_onset_eV": null, "reflectance_percent": {"450 nm": 57, "550 nm": 61, "633 nm": 68, "650 nm": 70}, "permittivity_at_633_nm": {"ε1": -11, "ε2": 9.9}, "interband_ε2": {"0.5 eV": 33, "0.75 eV": 35, "1 eV": 38, "1.25 eV": 18, "1.5 eV": 9.7, "2 eV": 9.1, "3 eV": 8.7, "5 eV": 5.9}, "plasmonic_quality_−ε1/ε2_at_633_nm": 1.1, "colour_CIELAB": {"L*": 83, "a*": 3, "b*": 4, "C*": 5}, "sunlight_absorbed_by_an_opaque_piece_percent": 26, "daylight_through_a_10_nm_film_percent": 36, "width_of_hyperbolic_range_eV": 0.0, "absorption_of_a_small_sphere_in_water_um2_per_um3": {"400 to 700 nm": 22, "700 to 1350 nm": 3.0}, "mean_interband_ε2_from_800_to_2500_nm": 27}, "structure": {"cell": {"a": 2.848, "b": 4.531, "c": 4.607}, "sites": [["Pt", "1a", 0, 0, 0], ["Au", "1b", 0, 0.5, 0.4266], ["Zn", "1c", 0.5, 0, 0.5063], ["Zn", "1d", 0.5, 0.5, 0.9267]], "relaxed_in": "r²SCAN", "starting_structure": "a calculated one from the Alexandria database"}, "ground_state": {"method": "r²SCAN", "program": "dft", "energy_above_hull_meV_per_atom": 30, "magnetic_order": "none"}, "notes_on_the_results": {"notes": ["The free electrons' plasma energy is 7.90 eV (5.9 along a, 8.9 along b and 8.6 along c). The plasmon is given for light polarised along b, where the crystal conducts best. That polarisation's ε₁ first rises through zero at 5.15 eV, but with an ε₂ of 5.7 that is too damped to count as a plasmon. That polarisation has no plasmon up to 24 eV.", "Up to 8 eV, the mean ε₂ of the transitions between bands has a local peak of 40 at 0.9 eV. For light polarised along b, the ε₂ of the transitions between bands is already over 1 at 0.3 eV, the lowest energy that is looked at, so no onset is given.", "At 633 nm, by axis, ε is −1.6 + 11i along a, −15 + 6.9i along b and −16 + 12i along c. Depending on the polarisation, it reflects 47% along a, 82% along b and 76% along c, a contrast of 35 points.", "The absorption of a small sphere of it in water has no strong, clear peak between 0.5 and 5 eV, but rises to 70 μm² per μm³ by 5 eV. The sphere's plasmon needs ε₁ near −3.5 and a small ε₂.", "From 2.13 eV to 3.25 eV, ε₁ is negative for one polarisation and positive for another, and that is the widest of several such stretches. But to count as hyperbolic it has to be larger in size than ε₂ in both, and no such range is 0.05 eV wide. Within that stretch it comes nearest at 2.71 eV, where ε is 2.7 + 13i along a, −7.0 + 7.5i along b and −8.1 + 7.1i along c.", "The remaining notes are on the crystal's structure and ground state.", "Another structure of this formula, one from Alexandria in space group P4/mmm, lies 14 meV per atom below the crystal."]}, "run_times": {"this_property": ["r²SCAN single point with independent-particle optics (4 atoms, 980 k-points, 490-point k-mesh for the optics, 56 bands, k·p interpolation between the k-points): 63 s on 4 vCPUs (Intel Xeon)."]}}